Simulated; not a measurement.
{"series": "He in elemental metals, between the sites", "what_changes": "the host", "about": "These values are gathered from the members' own records, and the series may have further members that aren't given here. A pair of members is compared in the methods that have both. The methods disagree on it if two put it in opposite orders, each by more than any stated margin, and it's otherwise too close to tell if one is within that margin. Signs are counted likewise. A percentage is null where the mean size is within the margin. Agreement between methods doesn't show that they're right.", "quantities": [{"quantity": "the static solution energy from the guest's element, in eV", "methods_and_checks": [{"for": ["Al", "Ti", "Cu", "Mo", "Rh", "Pd", "Ta", "β-Ta", "W", "β-W", "Ir", "Pt"], "about": "The guest's element is taken as He gas. Calculated in VASP, in an ideal crystal, at r²SCAN's structures, which began from learned potentials' searches. The other methods are single points. A check against measurements of helium in metals had too few cases for a verdict."}, {"for": ["Co", "fcc Co", "Ni"], "about": "The guest's element is taken as He gas. Calculated in VASP, in an ideal crystal, at RPBE's structures, which began from learned potentials' searches. The other methods are single points. A check against measurements of helium in metals had too few cases for a verdict."}], "members": [{"member": "Al", "note": "Its own record lists a doubt.", "r²SCAN": 3.83, "r²SCAN+rVV10": 3.81, "PBEsol": 3.37, "RPBE": 3.62}, {"member": "Ti", "r²SCAN": 2.85, "r²SCAN+rVV10": 2.84, "PBEsol": 2.71, "RPBE": 2.99}, {"member": "Co", "RPBE": 4.73, "r²SCAN": 4.62, "PBEsol": 4.64}, {"member": "fcc Co", "RPBE": 4.57, "r²SCAN": 5.02, "PBEsol": 4.5}, {"member": "Ni", "RPBE": 4.65, "r²SCAN": 4.75, "PBEsol": 4.6}, {"member": "Cu", "r²SCAN": 4.16, "r²SCAN+rVV10": 4.26, "PBEsol": 4.17, "RPBE": 4.02}, {"member": "Mo", "r²SCAN": 5.38, "r²SCAN+rVV10": 5.39, "PBEsol": 5.18, "RPBE": 5.48}, {"member": "Rh", "r²SCAN": 5.1, "r²SCAN+rVV10": 5.17, "PBEsol": 5.16, "RPBE": 5.12}, {"member": "Pd", "note": "Its own record lists a doubt.", "r²SCAN": 3.68, "r²SCAN+rVV10": 3.71, "PBEsol": 3.83, "RPBE": 3.71}, {"member": "Ta", "r²SCAN": 3.38, "r²SCAN+rVV10": 3.36, "PBEsol": 3.35, "RPBE": 3.64}, {"member": "β-Ta", "r²SCAN": 3.15, "r²SCAN+rVV10": 3.14, "PBEsol": 3.01, "RPBE": 3.35}, {"member": "W", "r²SCAN": 6.47, "r²SCAN+rVV10": 6.47, "PBEsol": 6.15, "RPBE": 6.51}, {"member": "β-W", "r²SCAN": 5.74, "r²SCAN+rVV10": 5.73, "PBEsol": 5.41, "RPBE": 5.79}, {"member": "Ir", "r²SCAN": 6.65, "r²SCAN+rVV10": 6.69, "PBEsol": 6.53, "RPBE": 6.62}, {"member": "Pt", "note": "Its own record lists a doubt.", "r²SCAN": 5.0, "r²SCAN+rVV10": 5.08, "PBEsol": 5.1, "RPBE": 4.99}], "agreement": {"margin": 0.03, "all methods": {"on_each_member's_sign": {"agree": 15, "disagree": 0}, "on_each_pair's_order": {"agree": 98, "disagree": 4, "too_close_to_tell": 3}}, "PBEsol against r²SCAN": {"on_each_member's_sign": {"agree": 15, "disagree": 0}, "on_each_pair's_order": {"agree": 98, "disagree": 4, "too_close_to_tell": 3}, "mean_difference": -0.138, "mean_absolute_difference_as_percent_of_the_mean_size": 3.9, "mean_absolute_difference_in_changes_between_members_as_percent_of_their_mean_size": 17.2}, "RPBE against r²SCAN": {"on_each_member's_sign": {"agree": 15, "disagree": 0}, "on_each_pair's_order": {"agree": 99, "disagree": 4, "too_close_to_tell": 2}, "mean_difference": 0.000667, "mean_absolute_difference_as_percent_of_the_mean_size": 2.7, "mean_absolute_difference_in_changes_between_members_as_percent_of_their_mean_size": 14.4}, "r²SCAN+rVV10 against r²SCAN": {"on_each_member's_sign": {"agree": 12, "disagree": 0}, "on_each_pair's_order": {"agree": 66, "disagree": 0}, "mean_difference": 0.0217, "mean_absolute_difference_as_percent_of_the_mean_size": 0.7, "mean_absolute_difference_in_changes_between_members_as_percent_of_their_mean_size": 3.1}}}, {"quantity": "the static migration barrier in the easiest direction, in eV", "methods_and_checks": [{"for": ["Al", "Ti", "Cu", "Mo", "Rh", "Pd", "Ta", "β-Ta", "W", "β-W", "Ir", "Pt"], "about": "Calculated in VASP, in an ideal crystal, at r²SCAN's structures, which began from learned potentials' searches. The other methods are single points. We found no sound measurement for this sort of guest and host, so these values are unchecked."}, {"for": ["Co", "fcc Co", "Ni"], "about": "Calculated in VASP, in an ideal crystal, at RPBE's structures, which began from learned potentials' searches. The other methods are single points. We found no sound measurement for this sort of guest and host, so these values are unchecked."}], "members": [{"member": "Al", "note": "With vacancies in equilibrium, r²SCAN has only about 10^-14 of the guests as interstitials at 400 °C. Its own record lists a doubt.", "r²SCAN": 0.14, "r²SCAN+rVV10": 0.15, "PBEsol": 0.17, "RPBE": 0.11}, {"member": "Ti", "r²SCAN": 0.35, "r²SCAN+rVV10": 0.36, "PBEsol": 0.34, "RPBE": 0.3}, {"member": "Co", "note": "With vacancies in equilibrium, RPBE has only about 10^-5 of the guests as interstitials at 400 °C. Its own record lists a doubt.", "RPBE": 0.06, "r²SCAN": 0.11, "PBEsol": 0.06}, {"member": "fcc Co", "note": "With vacancies in equilibrium, RPBE has only about 10^-6 of the guests as interstitials at 400 °C.", "RPBE": 0.26, "r²SCAN": 0.03, "PBEsol": 0.18}, {"member": "Ni", "note": "With vacancies in equilibrium, RPBE has only about 10^-10 of the guests as interstitials at 400 °C. Its own record lists a doubt.", "RPBE": 0.12, "r²SCAN": 0.19, "PBEsol": 0.12}, {"member": "Cu", "note": "With vacancies in equilibrium, r²SCAN has only about 10^-11 of the guests as interstitials at 400 °C. Its own record lists a doubt.", "r²SCAN": 0.08, "r²SCAN+rVV10": 0.09, "PBEsol": 0.06, "RPBE": 0.06}, {"member": "Mo", "note": "With vacancies in equilibrium, r²SCAN has only about 10^-4 of the guests as interstitials at 400 °C. Its own record lists a doubt.", "r²SCAN": 0.08, "r²SCAN+rVV10": 0.08, "PBEsol": 0.07, "RPBE": 0.06}, {"member": "Rh", "note": "With vacancies in equilibrium, r²SCAN has only about 10^-12 of the guests as interstitials at 400 °C. Its own record lists a doubt.", "r²SCAN": 0.15, "r²SCAN+rVV10": 0.17, "PBEsol": 0.21, "RPBE": 0.18}, {"member": "Pd", "note": "With vacancies in equilibrium, r²SCAN has only about 10^-10 of the guests as interstitials at 400 °C. Its own record lists a doubt.", "r²SCAN": 0.09, "r²SCAN+rVV10": 0.12, "PBEsol": 0.11, "RPBE": 0.11}, {"member": "Ta", "note": "Its own record lists a doubt.", "r²SCAN": 0.1, "r²SCAN+rVV10": 0.1, "PBEsol": 0.1, "RPBE": 0.08}, {"member": "β-Ta", "r²SCAN": 0.5, "r²SCAN+rVV10": 0.5, "PBEsol": 0.51, "RPBE": 0.49}, {"member": "W", "note": "With vacancies in equilibrium, r²SCAN has only about 10^-9 of the guests as interstitials at 400 °C. Its own record lists a doubt.", "r²SCAN": 0.08, "r²SCAN+rVV10": 0.08, "PBEsol": 0.07, "RPBE": 0.06}, {"member": "β-W", "note": "With vacancies in equilibrium, r²SCAN has only about 10^-1 of the guests as interstitials at 400 °C. Its own record lists a doubt.", "r²SCAN": 0.12, "r²SCAN+rVV10": 0.11, "PBEsol": 0.11, "RPBE": 0.1}, {"member": "Ir", "note": "With vacancies in equilibrium, r²SCAN has only about 10^-25 of the guests as interstitials at 400 °C.", "r²SCAN": 0.17, "r²SCAN+rVV10": 0.18, "PBEsol": 0.2, "RPBE": 0.16}, {"member": "Pt", "note": "With vacancies in equilibrium, r²SCAN has only about 10^-23 of the guests as interstitials at 400 °C. Its own record lists a doubt.", "r²SCAN": 0.02, "r²SCAN+rVV10": 0.02, "PBEsol": 0.02, "RPBE": 0.01}], "agreement": {"margin": 0.03, "all methods": {"on_each_member's_sign": {"agree": 13, "disagree": 0, "too_close_to_tell": 2}, "on_each_pair's_order": {"agree": 58, "disagree": 13, "too_close_to_tell": 34}}, "PBEsol against r²SCAN": {"on_each_member's_sign": {"agree": 13, "disagree": 0, "too_close_to_tell": 2}, "on_each_pair's_order": {"agree": 63, "disagree": 10, "too_close_to_tell": 32}, "mean_difference": 0.008, "mean_absolute_difference_as_percent_of_the_mean_size": 21.7, "mean_absolute_difference_in_changes_between_members_as_percent_of_their_mean_size": 42.2}, "RPBE against r²SCAN": {"on_each_member's_sign": {"agree": 13, "disagree": 0, "too_close_to_tell": 2}, "on_each_pair's_order": {"agree": 62, "disagree": 12, "too_close_to_tell": 31}, "mean_difference": -0.00333, "mean_absolute_difference_as_percent_of_the_mean_size": 27.6, "mean_absolute_difference_in_changes_between_members_as_percent_of_their_mean_size": 46.9}, "r²SCAN+rVV10 against r²SCAN": {"on_each_member's_sign": {"agree": 11, "disagree": 0, "too_close_to_tell": 1}, "on_each_pair's_order": {"agree": 45, "disagree": 0, "too_close_to_tell": 21}, "mean_difference": 0.00667, "mean_absolute_difference_as_percent_of_the_mean_size": 5.3, "mean_absolute_difference_in_changes_between_members_as_percent_of_their_mean_size": 8.8}}}, {"quantity": "log₁₀ of a lone interstitial's diffusivity in m²/s, in the fastest direction at 400 °C, by transition-state theory with the guest's own vibrations", "methods_and_checks": [{"for": ["Al", "Ti", "Cu", "Mo", "Rh", "Pd", "Ta", "β-Ta", "W", "β-W", "Ir", "Pt"], "about": "Calculated in VASP, in an ideal crystal, at r²SCAN's structures, which began from learned potentials' searches. The other methods are single points. We found no sound measurement for this sort of guest and host, so these values are unchecked."}, {"for": ["Co", "fcc Co", "Ni"], "about": "Calculated in VASP, in an ideal crystal, at RPBE's structures, which began from learned potentials' searches. The other methods are single points. We found no sound measurement for this sort of guest and host, so these values are unchecked."}], "members": [{"member": "Al", "note": "With vacancies in equilibrium, r²SCAN has only about 10^-14 of the guests as interstitials at 400 °C. Its own record lists a doubt.", "r²SCAN": -7.2, "r²SCAN+rVV10": -7.2, "PBEsol": -7.2, "RPBE": -7.0}, {"member": "Ti", "r²SCAN": -7.7, "r²SCAN+rVV10": -7.8, "PBEsol": -7.7, "RPBE": -7.4}, {"member": "Co", "note": "With vacancies in equilibrium, RPBE has only about 10^-5 of the guests as interstitials at 400 °C. Its own record lists a doubt.", "RPBE": -7.3, "r²SCAN": -7.7, "PBEsol": -7.1}, {"member": "fcc Co", "note": "With vacancies in equilibrium, RPBE has only about 10^-6 of the guests as interstitials at 400 °C.", "RPBE": -8.2, "r²SCAN": -6.5, "PBEsol": -7.6}, {"member": "Ni", "note": "With vacancies in equilibrium, RPBE has only about 10^-10 of the guests as interstitials at 400 °C. Its own record lists a doubt.", "RPBE": -7.2, "r²SCAN": -7.7, "PBEsol": -7.2}, {"member": "Cu", "note": "With vacancies in equilibrium, r²SCAN has only about 10^-11 of the guests as interstitials at 400 °C. Its own record lists a doubt.", "r²SCAN": -7.2, "r²SCAN+rVV10": -7.2, "PBEsol": -7.1, "RPBE": -7.1}, {"member": "Mo", "note": "With vacancies in equilibrium, r²SCAN has only about 10^-4 of the guests as interstitials at 400 °C. Its own record lists a doubt.", "r²SCAN": -7.8, "r²SCAN+rVV10": -7.8, "PBEsol": -7.7, "RPBE": -7.6}, {"member": "Rh", "note": "With vacancies in equilibrium, r²SCAN has only about 10^-12 of the guests as interstitials at 400 °C. Its own record lists a doubt.", "r²SCAN": -8.5, "r²SCAN+rVV10": -8.6, "PBEsol": -8.9, "RPBE": -8.7}, {"member": "Pd", "note": "With vacancies in equilibrium, r²SCAN has only about 10^-10 of the guests as interstitials at 400 °C. Its own record lists a doubt.", "r²SCAN": -8.0, "r²SCAN+rVV10": -8.0, "PBEsol": -8.0, "RPBE": -8.0}, {"member": "Ta", "note": "Its own record lists a doubt.", "r²SCAN": -7.9, "r²SCAN+rVV10": -7.9, "PBEsol": -7.9, "RPBE": -7.8}, {"member": "β-Ta", "r²SCAN": -9.9, "r²SCAN+rVV10": -9.9, "PBEsol": -10.0, "RPBE": -9.8}, {"member": "W", "note": "With vacancies in equilibrium, r²SCAN has only about 10^-9 of the guests as interstitials at 400 °C. Its own record lists a doubt.", "r²SCAN": -7.8, "r²SCAN+rVV10": -7.8, "PBEsol": -7.7, "RPBE": -7.6}, {"member": "β-W", "note": "With vacancies in equilibrium, r²SCAN has only about 10^-1 of the guests as interstitials at 400 °C. Its own record lists a doubt.", "r²SCAN": -7.8, "r²SCAN+rVV10": -7.8, "PBEsol": -7.8, "RPBE": -7.7}, {"member": "Ir", "note": "With vacancies in equilibrium, r²SCAN has only about 10^-25 of the guests as interstitials at 400 °C.", "r²SCAN": -8.5, "r²SCAN+rVV10": -8.6, "PBEsol": -8.7, "RPBE": -8.4}, {"member": "Pt", "note": "With vacancies in equilibrium, r²SCAN has only about 10^-23 of the guests as interstitials at 400 °C. Its own record lists a doubt.", "r²SCAN": -6.9, "r²SCAN+rVV10": -6.9, "PBEsol": -6.9, "RPBE": -6.9}], "agreement": {"margin": 0.3, "all methods": {"on_each_member's_sign": {"agree": 15, "disagree": 0}, "on_each_pair's_order": {"agree": 54, "disagree": 10, "too_close_to_tell": 41}}, "PBEsol against r²SCAN": {"on_each_member's_sign": {"agree": 15, "disagree": 0}, "on_each_pair's_order": {"agree": 57, "disagree": 5, "too_close_to_tell": 43}, "mean_difference": -0.0267, "mean_absolute_difference_as_percent_of_the_mean_size": 2.7, "mean_absolute_difference_in_changes_between_members_as_percent_of_their_mean_size": 45.2}, "RPBE against r²SCAN": {"on_each_member's_sign": {"agree": 15, "disagree": 0}, "on_each_pair's_order": {"agree": 55, "disagree": 10, "too_close_to_tell": 40}, "mean_difference": 0.0267, "mean_absolute_difference_as_percent_of_the_mean_size": 3.6, "mean_absolute_difference_in_changes_between_members_as_percent_of_their_mean_size": 49.5}, "r²SCAN+rVV10 against r²SCAN": {"on_each_member's_sign": {"agree": 12, "disagree": 0}, "on_each_pair's_order": {"agree": 47, "disagree": 0, "too_close_to_tell": 19}, "mean_difference": -0.025, "mean_absolute_difference_as_percent_of_the_mean_size": 0.3, "mean_absolute_difference_in_changes_between_members_as_percent_of_their_mean_size": 4.9}}}]}